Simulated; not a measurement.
{"formula": "ZrS3", "space_group": "P2_1/m", "property": "relaxed structure and ground state", "method": {"name": "rev-vdW-DF2", "program": "VASP 6.6.1", "in_general": "The crystal is relaxed with density functional theory in VASP, a plane-wave PAW code, using rev-vdW-DF2, a nonlocal van der Waals functional, with spin. DFT starts from a learned potential's guess (PET-MAD or PET-OMat) where that lies near the starting structure, and from the starting structure too where the guess goes far. A few collinear magnetic orders are tried wherever a moment survives, and the relaxation keeps the starting symmetry unless such an order lowers it. All this is at 0 K, for perfectly ordered crystals, without zero-point energy, spin–orbit coupling or a Hubbard U. VASP gives the energies, forces and stresses, and our own optimiser moves the atoms and the cell, with the stress corrected for the finite cutoff."}, "values": {"volume_Å3_per_atom": 20.76, "density_g_per_cm3": 3.75, "formation_energy_eV_per_atom": -1.33, "band_gap_eV": 1.05, "least_direct_gap_eV": 1.2, "magnetic_order": "none"}, "structure": {"cell": {"a": 5.133, "b": 3.626, "c": 8.993, "beta": 97.14}, "sites": [["Zr", "2e", 0.2163, 0.25, 0.3448], ["S", "2e", 0.0286, 0.25, 0.829], ["S", "2e", 0.6217, 0.25, 0.833], ["S", "2e", 0.7377, 0.25, 0.4448]], "relaxed_in": "rev-vdW-DF2", "starting_structure": "a calculated one from the Materials Project", "before_relaxation": {"space_group": "P2_1/m", "cell": {"a": 5.178, "b": 3.652, "c": 9.198, "beta": 97.42}, "sites": [["Zr", "2e", 0.2152, 0.25, 0.3482], ["S", "2e", 0.0234, 0.25, 0.8238], ["S", "2e", 0.6257, 0.25, 0.8241], ["S", "2e", 0.7379, 0.25, 0.4472]]}}, "notes_on_the_results": {"notes": ["Relaxed ZrS₃: space group P2_1/m, 8 atoms in the primitive cell, 20.76 Å³ per atom, 3.75 g/cm³", "Neighbours: Zr has 8 S (4 at 2.61, 2 at 2.62 and 2 at 2.72 Å). S1 has 1 S at 2.09 Å and 2 Zr at 2.61 Å. S2 has 1 S at 2.09 Å and 2 Zr at 2.62 Å. S3 has 4 Zr (2 at 2.61 and 2 at 2.72 Å). The shortest Zr–Zr distance is 3.63 Å.", "The strongest bonds, judged by their lengths, form layers, and the shortest contact between those is S–S at 3.61 Å.", "Formation energy: −1.330 eV per atom, from hcp Zr (space group P6_3/mmc) and orthorhombic S₈ (space group Fddd).", "Magnetism: no moments survive from a start with parallel spins.", "Band gap (rev-vdW-DF2): 1.05 eV, indirect, from a point near k = (0.2, 0, −0.04) to the zone-boundary point k = (0, 0, 0.5). The least direct gap is 1.20 eV, at the zone-boundary point k = (0, 0, 0.5). Here k is in the reciprocal axes of the conventional cell."]}, "run_times": {"this_calculation": ["VASP, rev-vdW-DF2 single point (8 atoms, 32 k-points, spin-polarised, light settings): 38 s on 16 vCPUs (AMD EPYC).", "The learned potential PET-OMat, finite-difference Hessian to precondition DFT's relaxation, 2 runs (8 atoms): 10 to 11 s each on 4 vCPUs (AMD EPYC).", "VASP, rev-vdW-DF2 relaxation, 2 runs (8 atoms): 2.7 min (120 k-points, 3 steps) and 3.5 min (32 k-points, 5 steps) on 16 vCPUs.", "VASP, rev-vdW-DF2 single point with band energies (8 atoms, 60 k-points, bands at 224 k-points): 2.5 min on 16 vCPUs (AMD EPYC).", "Together these used 2.5 vCPU-hours."]}}